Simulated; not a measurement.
{"formula": "Y4Rh", "space_group": "I4/m", "property": "altermagnetism and spin splitting", "method": {"name": "r²SCAN", "program": "dft", "known_error": "Its classing of a given order agreed with a second analysis for all 137 antiferromagnets in our tests, so it is as sure as the calculated order and structure."}, "notes": ["In the calculated order, spins are opposed in all of the Y–Y pairs at 3.35 Å and in none at 3.57 Å. The real crystal's pattern can be another."], "caution": "The crystal's structure or ground state is in some doubt; see the notes after the results.", "structure": {"cell": {"a": 8.873, "c": 3.57}, "sites": [["Y", "8h", 0.2435, 0.4274, 0], ["Rh", "2a", 0, 0, 0]], "relaxed_in": "r²SCAN", "starting_structure": "a calculated one from the Alexandria database"}, "values": {"is_altermagnet": false, "largest_spin_moment_within_a_sphere_μB": 0.1, "best_other_order_less_best_altermagnet_meV_per_magnetic_atom": -10}, "ground_state": {"method": "r²SCAN", "program": "dft", "energy_above_hull_meV_per_atom": 70, "magnetic_order": "antiferromagnetic"}, "notes_on_the_results": {"notes": ["It isn't an altermagnet, since a translation takes one spin's atoms to the other's, which makes the two spins' bands the same at every k-point. Of the orders that were searched, the best altermagnet lies 10 meV per Y higher. That compares the best order of each sort on the structure and k-points of the search's rougher runs, and so leaves out what each gains by relaxing.", "The remaining notes are on the crystal's structure and ground state.", "Another structure of this formula, one built by analogy with a form of Nd₄Rh, in space group Pm, lies 43 meV per atom below the crystal.", "DFT often gives a metal weak moments that the real one lacks, so this one's may not be real."]}}